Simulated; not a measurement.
{"material": "amorphous SiO₂/largely crystalline HfO₂ with an oxide layer of 75% Zr and 25% Mg", "family": "dipole layers between amorphous silica and largely crystalline hafnia", "design": {"dopant": "Mg", "codopant": "Zr", "share": 75}, "added_cations_1e14_per_cm2": {"Mg": 1.81, "Zr": 5.44}, "method": "Learned potentials made this structure. NEP89 quenched the two films, and PET-MAD relaxed them, and then, with every mass set to 25 u, melted the middle of the stack at 5000 K, held it at 3200 K for 4.5 ps, cooled it to 1400 K in 9 ps and then to 100 K, and relaxed it. r²SCAN in our DFT code at 500 eV (PAW, Γ point, dipole correction) then relaxed it for up to 12 steps, towards 0.12 eV/Å. Atoms tagged 0 stayed where the potentials put them, and those tagged 2 moved as one body. The undoped stacks' and crystalline oxides' values were calculated beforehand in our DFT code, with the same PAW files. A threshold shift is the vacuum step of a blank, which is the same stack with a layer of HfO₂, less this stack's.", "check_against_measurements": {"summary": "This method missed its check against measured shifts twice. At first, against the stack with no layer, only three of La, Al, Y, Mg and Sc had the right sign, where four were asked. The blank was brought in after that, and Ti, Ta, Sr and three lanthanides were tried, the last with Y standing in for them in the melt. Differences between layers were then 0.32 V off (root mean square), where 0.25 was allowed and predicting no change gives 0.44. Against the blank, ten of the 11 shifts were too negative, and two of the three measured as positive weren't reproduced. The most negative shift was about twice the largest reported for it, and for the four new elements with negative measured shifts, differences were no better than predicting none. So the check supports a large change's direction, and not its size. Most measured doses are unknown, and two values are inferred from abstracts. The other elements, and the gap, thickness and energy, are unchecked.", "properties": {"threshold shift": {"bar": "missed, with differences between layers 0.32 V off, where 0.25 was allowed and predicting no change gives 0.44, and two of three measured positive shifts not reproduced", "least_change_taken_as_resolved": "0.75 V"}}}, "limits": "There is no silicon channel, gate metal or fixed charge, and the layer was put at the interface by hand. The potentials have no explicit long-range electrostatics. PET-MAD's energies favour large dipoles more than r²SCAN's do, so it probably exaggerates differences between layers. The slab's free faces can set its gap. The melt's height is fixed by an assumed volume for each oxide, which the added thickness mostly repeats.", "zero_of_the_shifts": "The blank only adds HfO₂ to HfO₂, which should shift nothing, yet its vacuum step lies 0.26 ± 0.05 V from that of the stack with no layer, for an unknown cause. So the zero of these shifts is unsure by about that much, and those from the blank were mostly more negative than the measured ones. This layer's mean shift is negative from the blank and positive from the stack with no layer, so the calculation doesn't show which way it moves a threshold.", "cells": 128, "threshold_shift_V": {"mean": -0.092, "standard_error": 0.061}, "added_thickness_angstrom": {"mean": 2.312, "standard_error": 0.022}, "slab_gap_r2SCAN_plus_HSE06_opening_eV": {"mean": 5.007, "standard_error": 0.033}, "energy_per_cation_from_crystalline_oxide_eV": {"mean": 0.31, "standard_error": 0.028}, "single_cells_shifts_V": [0.5, 0.0, 0.08, 0.4, 0.83, 1.55, -0.24, -1.35, -0.36, -0.24, 0.38, -0.55, -0.38, -1.0, 0.72, -0.47, -0.53, -0.85, -0.15, -0.74, -0.79, 0.56, 0.13, -0.3, 0.25, 0.68, -1.2, -0.06, -0.92, -0.81, 0.98, -0.52, -0.96, 1.12, 0.5, -0.55, 0.43, 0.92, -0.29, 0.25, -0.81, 1.17, 0.84, 0.09, -1.37, 0.82, 1.06, 0.35, -0.03, 0.97, -0.59, -0.33, -1.17, -0.11, -0.06, -0.09, -0.76, -0.35, -0.84, -0.5, -0.29, -0.52, 0.01, -0.38, 0.09, 0.06, 0.79, 0.16, -1.49, 0.67, -0.12, 0.24, -0.06, 0.29, -0.44, -0.54, 0.0, -0.71, -0.81, -0.44, 0.38, 0.1, -1.27, -0.26, -1.32, -0.9, -0.34, 0.24, -0.23, -0.33, -0.76, 0.22, 1.01, 1.2, 0.62, 0.45, -1.54, 0.01, -0.82, -0.99, -0.35, 0.44, 1.63, 0.05, 0.96, -0.4, -0.72, 1.08, 0.18, 0.21, 0.49, -0.31, 0.42, -0.69, -0.35, 0.51, 0.25, 0.39, 0.73, -0.66, 0.08, 0.74, -0.59, -0.62, -1.68, -0.42, 0.27, -0.65], "report": "Means over 128 cells, each ± its standard error. Learned potentials melted, quenched and relaxed them, and r²SCAN relaxed their middles further.\nThreshold shift from the blank: −0.09 ± 0.06 V. Single cells scatter by 0.69 V, with quartiles of −0.56, −0.10 and +0.39 V.\nThat is a dipole of −0.03 ± 0.02 D for each added cation, counted positive where the hafnia's side is positive.\nFrom the stack with no layer, the shift would be +0.17 ± 0.06 V. The check against measurements didn't settle which zero is better. Of its oxygens, 49% also bind Si and 48% Hf. Its depths have a standard deviation of 2.1 Å.\nZr: effective coordination number 5.1, with Zr–O bonds of 2.07 Å. Of its oxygens, 36% also bind Si and 59% Hf. Its depths have a standard deviation of 1.7 Å.\nAgainst the stack with no layer, Si–O–Si bridges change by −2.2 ± 0.2 a cell, and oxygens on just one Si by +4.6 ± 0.4. Against the blank, whose HfO₂ itself opens about two bridges, they change by −0.2 ± 0.2 and +0.5 ± 0.4.\nThickness added to the stack with no layer: +2.31 ± 0.02 Å. The melt was held 2.38 Å taller, by an assumed 32.8 Å³ for each added cation with its oxygen, so this thickness mostly repeats an input.\nGap of the whole slab: 5.01 ± 0.03 eV, against 5.09 in the blank. It is r²SCAN's mean of 3.91 eV, plus the 1.09 eV that HSE06 adds in 4 of the cells.\nIn r²SCAN the highest filled state lies 95% on O, with 28% in the two unmelted outer layers. In r²SCAN the lowest empty state lies 39% on O, 33% on Hf, 26% on Zr, with 37% in the two unmelted outer layers. A state's shares are as our DFT code divides it among the atoms, and another division would give other shares.\nEnergy to take in a cation from MgO (space group 225, relaxed in r²SCAN in VASP) and ZrO₂ (space group 14, relaxed in r²SCAN in VASP): +0.31 ± 0.03 eV. It includes what the fast quench leaves in the glass.\nr²SCAN's root mean square force on the melted atoms was 0.16 eV/Å before it relaxed them. The largest force left in a cell has a median of 0.09 eV/Å, and is at most 1.15.", "run_times": ["melt and quench of 2 cells with the learned potential PET-MAD, 64 runs (166 atoms): 2,265 to 5,915 s each on 4 vCPUs (AMD EPYC, Intel Xeon).", "r²SCAN relaxation in our DFT code, 128 runs (166 atoms): 116 to 1,186 s each on 16 vCPUs (AMD EPYC, Intel Xeon).", "HSE06 single point in our DFT code, 4 runs (166 atoms): 663 to 795 s each on 16 vCPUs (AMD EPYC, Intel Xeon)."]}